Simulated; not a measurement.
{"formula": "Y3PtIn3Si2", "space_group": "P-62m", "property": "optical response and colour of a metal", "method": {"name": "r²SCAN", "program": "dft", "known_error": "In our tests on 21 metals, its reflectance near 633 nm missed the measured one by 4 percentage points in the median, but by 19 to 28 in copper, TiN and AuAl₂, and in an earlier test by 38 in VN."}, "notes": ["The spectrum is that of independent particles, without local fields or spin–orbit coupling. The free electrons' damping isn't calculated, but taken as 0.1 eV. The transitions between bands are smeared by 0.1 eV, and their lifetimes, which would smooth peaks and dips, are left out.", "A reflectance is a flat surface's at normal incidence, and the colour is that of its mirror reflection in daylight. They and ε are means over polarisations. The film is free-standing and has that mean ε, and the sunlight is AM1.5G. The sphere is far smaller than the wavelength, and a value for a range is a mean over photon energy.", "The lowest plasmon is taken as the first energy at which ε₁ rises through zero with an ε₂ under 2, or under 5 if that zero is sharp. The strongest peak of energy loss can lie far higher. Over 8 eV ε₁ often grazes zero, so the plasmon can be many eV wide, and another zero could have counted. Its energy hasn't been tested against measurement."], "values": {"unscreened_plasma_energy_of_free_electrons_eV": 3.31, "least_unscreened_plasma_energy_over_polarisations_eV": 2.97, "polarisation_of_plasmon_and_onset": "across c", "lowest_plasmon_eV": 13.78, "interband_onset_eV": null, "reflectance_percent": {"450 nm": 55, "550 nm": 52, "633 nm": 49, "650 nm": 50}, "permittivity_at_633_nm": {"ε1": 9.6, "ε2": 21}, "interband_ε2": {"0.5 eV": 23, "0.75 eV": 12, "1 eV": 13, "1.25 eV": 21, "1.5 eV": 20, "2 eV": 21, "3 eV": 19, "5 eV": 7.1}, "colour_CIELAB": {"L*": 77, "a*": 0, "b*": -3, "C*": 3}, "sunlight_absorbed_by_an_opaque_piece_percent": 49, "daylight_through_a_10_nm_film_percent": 20, "width_of_hyperbolic_range_eV": 0.0, "absorption_of_a_small_sphere_in_water_um2_per_um3": {"400 to 700 nm": 11, "700 to 1350 nm": 4.1}, "mean_interband_ε2_from_800_to_2500_nm": 16}, "structure": {"cell": {"a": 7.233, "c": 4.307}, "sites": [["Y", "3f", 0.41, 0, 0], ["Pt", "1a", 0, 0, 0], ["In", "3g", 0.7516, 0, 0.5], ["Si", "2d", "1/3", "2/3", 0.5]], "relaxed_in": "r²SCAN", "starting_structure": "a calculated one from the Alexandria database"}, "ground_state": {"method": "r²SCAN", "program": "dft", "energy_above_hull_meV_per_atom": 80, "magnetic_order": "none"}, "notes_on_the_results": {"notes": ["The free electrons' plasma energy is 3.31 eV (3.5 across c and 3.0 along c). The plasmon is given for light polarised across c, where the crystal conducts best. That polarisation's ε₁ first rises through zero at 0.85 eV, but with an ε₂ of 13 that is too damped to count as a plasmon. The lowest zero that is sharp, or has little loss, is the plasmon at 13.78 eV.", "Up to 8 eV, the mean ε₂ of the transitions between bands has a local peak of 25 at 2.6 eV. For light polarised across c, the ε₂ of the transitions between bands is already over 1 at 0.3 eV, the lowest energy that is looked at, so no onset is given. A clear window, in which it stays under 1 just above the plasmon, is looked for only where the plasmon lies under 5 eV.", "The absorption of a small sphere of it in water has no strong, clear peak between 0.5 and 5 eV, but rises to 71 μm² per μm³ by 5 eV. The sphere's plasmon needs ε₁ near −3.5 and a small ε₂.", "From 2.67 eV to 3.63 eV, ε₁ is negative for one polarisation and positive for another, and that is the widest of several such stretches. But to count as hyperbolic it has to be larger in size than ε₂ in both, and no such range is 0.05 eV wide. Within that stretch it comes nearest at 3.12 eV, where ε is −5.6 + 17i across c and 4.3 + 13i along c."]}, "run_times": {"this_property": ["r²SCAN single point with independent-particle optics (9 atoms, 360 k-points, 127 bands, k·p interpolation between the k-points): 2.3 min on 4 vCPUs (Intel Xeon)."]}}